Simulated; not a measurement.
{"formula": "C17H13CuN3O6", "space_group": "C2", "property": "one free layer's structure and bands, and the energy to peel it off the crystal", "method": {"name": "r²SCAN+rVV10, with HSE06 for the gap that is marked so", "program": "dft", "known_error": "Layers with moments or a Hubbard U are all but untested against measurement, and in our tests of r²SCAN+rVV10 on others its exfoliation energies lay within the wide scatter of measurements for three crystals and 35% under the one measurement for a fourth, the gaps of 11 monolayers were on average a fifth narrower than tunnelling spectra give on a substrate (which itself narrows them), and the ionisation energies of three dichalcogenides were within 0.15 eV of the usual values on a substrate, so that with the narrow gaps their affinities came out 0.4 to 0.6 eV too large, while wide-gap BN's ionisation energy was 1.5 eV too small. Those tests were all without HSE06."}, "notes": ["Energies are for each Å² that the layer has in the crystal.", "The layers touch through hydrogen atoms and may be held by hydrogen bonds, which hold none of the crystals in our tests.", "X lies along the layer's a, and Y along its b.", "The layer's values leave out spin–orbit coupling.", "The free layer keeps the order of spins that it has within the crystal, and no other was tried.", "The shortest contact between the crystal's layers is H–O.", "The layer was relaxed with about 14 Å of vacuum between its images, keeping its symmetry, and wasn't tested for distortions or unstable vibrations. Its cell is converged to about 0.3% by its stress, with any steps made between relaxations in fixed cells.", "The space group and the ground state are the bulk crystal's, as are the sizes of the errors in the later notes, though their warnings about the method hold for the layer too.", "The remaining notes are on the crystal's structure and ground state.", "r²SCAN binds monovalent Cu in oxides too weakly against divalent Cu and the metal, by about 0.1 eV for each Cu atom in our test against measurement. So it makes Cu₂O unstable against CuO and Cu, though the real one is stable.", "Without a U, the gap in r²SCAN+rVV10 of a compound with moments on an open d shell can be several times too narrow.", "r²SCAN+rVV10 can choose the wrong magnetic order, or give one to a crystal that really has none."], "caution": "Some of these results are doubtful; see the notes after them.", "values": {"exfoliation_energy_meV_per_Å2": 18.1, "exfoliation_energy_meV_per_atom": 38, "exfoliation_energy_without_relaxing_the_layer_meV_per_Å2": 23.3, "layer_band_gap_eV": 1.42, "layer_gap_is_direct": null, "layer_least_direct_gap_within_one_spin_eV": 1.42, "layer_least_direct_gap_at": "Y", "layer_band_gap_hse06_eV": 3.28, "layer_ionisation_energy_eV": 4.79, "layer_electron_affinity_eV": 3.37, "layer_magnetic_order": "ferromagnetic", "layer_net_moment_μB_per_formula_unit": 1.0, "layer_thickness_between_outermost_nuclei_Å": 9.1, "layer_strain_when_freed_percent": {"least": -11.3, "greatest": 0.1}, "layer_spacing_in_the_crystal_Å": 4.44, "shortest_contact_between_layers_Å": 1.79}, "structure": {"free_layer": {"layer_group_in_its_standard_setting": "p211", "cell": {"a": 11.032, "b": 13.668, "gamma": 90.0}, "columns": ["element", "x", "y", "height_Å", "moment_within_its_sphere_μB"], "atoms": [["N", 0.8781, 0.8883, -2.437, 0.0], ["N", 0.3119, 0.5, 0.0, 0.04], ["N", 0.607, 0.0, 0.0, 0.04], ["N", 0.9496, 0.5, 0.0, 0.06], ["N", 0.9701, 0.0, 0.0, 0.05], ["N", 0.8781, 0.1117, 2.437, 0.0], ["H", 0.1128, 0.8723, -4.549, 0.0], ["H", 0.9173, 0.9636, -4.154, 0.0], ["H", 0.1748, 0.7442, -2.869, 0.0], ["H", 0.2087, 0.3921, -2.416, 0.0], ["H", 0.7173, 0.5026, -2.148, 0.0], ["H", 0.9428, 0.5029, -2.055, 0.0], ["H", 0.0907, 0.3602, -1.687, 0.0], ["H", 0.2023, 0.1044, -1.611, 0.0], ["H", 0.9767, 0.1021, -1.51, 0.0], ["H", 0.5466, 0.6117, -1.507, 0.0], ["H", 0.3197, 0.6053, -1.461, 0.0], ["H", 0.3739, 0.1558, -0.292, 0.0], ["H", 0.5992, 0.1489, -0.29, 0.0], ["H", 0.5992, 0.8511, 0.29, 0.0], ["H", 0.3739, 0.8442, 0.292, 0.0], ["H", 0.3197, 0.3947, 1.461, 0.0], ["H", 0.5466, 0.3883, 1.507, 0.0], ["H", 0.9767, 0.8979, 1.51, 0.0], ["H", 0.2023, 0.8956, 1.611, 0.0], ["H", 0.0907, 0.6398, 1.687, 0.0], ["H", 0.9428, 0.4971, 2.055, 0.0], ["H", 0.7173, 0.4974, 2.148, 0.0], ["H", 0.2087, 0.6079, 2.416, 0.0], ["H", 0.1748, 0.2558, 2.869, 0.0], ["H", 0.9173, 0.0364, 4.154, 0.0], ["H", 0.1128, 0.1277, 4.549, 0.0], ["Cu", 0.1295, 0.5, 0.0, 0.67], ["Cu", 0.7899, 0.0, 0.0, 0.67], ["C", 0.0571, 0.8556, -3.688, 0.0], ["C", 0.9509, 0.9065, -3.507, 0.0], ["C", 0.0915, 0.7851, -2.762, 0.0], ["C", 0.0168, 0.7671, -1.669, 0.0], ["C", 0.908, 0.8176, -1.529, 0.0], ["C", 0.7633, 0.5019, -1.193, 0.0], ["C", 0.8884, 0.5017, -1.155, 0.0], ["C", 0.1563, 0.0584, -0.891, 0.0], ["C", 0.0313, 0.0566, -0.861, 0.0], ["C", 0.4997, 0.561, -0.855, 0.0], ["C", 0.3744, 0.5588, -0.825, 0.0], ["C", 0.0565, 0.6971, -0.592, 0.0], ["C", 0.8113, 0.7961, -0.482, 0.0], ["C", 0.4199, 0.0863, -0.175, 0.0], ["C", 0.5451, 0.0835, -0.163, 0.0], ["C", 0.2214, 0.0, 0.0, 0.0], ["C", 0.3544, 0.0, 0.0, 0.0], ["C", 0.5653, 0.5, 0.0, 0.0], ["C", 0.6985, 0.5, 0.0, 0.0], ["C", 0.5451, 0.9165, 0.163, 0.0], ["C", 0.4199, 0.9137, 0.175, 0.0], ["C", 0.8113, 0.2039, 0.482, 0.0], ["C", 0.0565, 0.3029, 0.592, 0.0], ["C", 0.3744, 0.4412, 0.825, 0.0], ["C", 0.4997, 0.439, 0.855, 0.0], ["C", 0.0313, 0.9434, 0.861, 0.0], ["C", 0.1563, 0.9416, 0.891, 0.0], ["C", 0.8884, 0.4983, 1.155, 0.0], ["C", 0.7633, 0.4981, 1.193, 0.0], ["C", 0.908, 0.1824, 1.529, 0.0], ["C", 0.0168, 0.2329, 1.669, 0.0], ["C", 0.0915, 0.2149, 2.762, 0.0], ["C", 0.9509, 0.0935, 3.507, 0.0], ["C", 0.0571, 0.1444, 3.688, 0.0], ["O", 0.7816, 0.9404, -2.258, 0.0], ["O", 0.1292, 0.415, -2.178, 0.0], ["O", 0.123, 0.6263, -0.986, 0.06], ["O", 0.7573, 0.7182, -0.614, 0.01], ["O", 0.0246, 0.2853, -0.575, 0.0], ["O", 0.7915, 0.1399, -0.422, 0.05], ["O", 0.7915, 0.8601, 0.422, 0.05], ["O", 0.0246, 0.7147, 0.575, 0.0], ["O", 0.7573, 0.2818, 0.614, 0.01], ["O", 0.123, 0.3737, 0.986, 0.06], ["O", 0.1292, 0.585, 2.178, 0.0], ["O", 0.7816, 0.0596, 2.258, 0.0]], "relaxed_in": "r²SCAN+rVV10"}, "bulk_crystal": {"cell": {"a": 9.994, "b": 11.02, "c": 13.991, "beta": 102.05}, "sites": [["N", "2a", 0, 0, 0], ["N", "2a", 0, 0.361, 0], ["N", "2b", 0, 0.2621, 0.5], ["N", "2b", 0, 0.6239, 0.5], ["N", "4c", 0.0776, 0.0389, 0.8192], ["H", "4c", 0.0451, 0.3694, 0.8626], ["H", "4c", 0.0509, 0.5938, 0.8576], ["H", "4c", 0.1222, 0.3933, 0.3227], ["H", "4c", 0.0217, 0.5008, 0.3215], ["H", "4c", 0.1238, 0.7514, 0.7567], ["H", "4c", 0.1223, 0.7766, 0.3269], ["H", "4c", 0.134, 0.2521, 0.6334], ["H", "4c", 0.1511, 0.0286, 0.6343], ["H", "4c", 0.2008, 0.9925, 0.0737], ["H", "4c", 0.2107, 0.6331, 0.5387], ["H", "4c", 0.2085, 0.7652, 0.0796], ["H", "4c", 0.2191, 0.8574, 0.5449], ["H", "4c", 0.2471, 0.927, 0.8483], ["Cu", "2a", 0, 0.1798, 0], ["Cu", "2b", 0, 0.4438, 0.5], ["C", "2a", 0, 0.6134, 0], ["C", "2a", 0, 0.7479, 0], ["C", "2b", 0, 0.0089, 0.5], ["C", "2b", 0, 0.8758, 0.5], ["C", "4c", 0.0254, 0.4229, 0.9233], ["C", "4c", 0.027, 0.5486, 0.9207], ["C", "4c", 0.07, 0.8358, 0.7609], ["C", "4c", 0.0565, 0.0537, 0.2235], ["C", "4c", 0.0661, 0.8503, 0.2856], ["C", "4c", 0.0761, 0.1993, 0.574], ["C", "4c", 0.0825, 0.0741, 0.5752], ["C", "4c", 0.1127, 0.9381, 0.0415], ["C", "4c", 0.1178, 0.686, 0.5229], ["C", "4c", 0.1165, 0.8125, 0.044], ["C", "4c", 0.1219, 0.8112, 0.5261], ["C", "4c", 0.1407, 0.931, 0.8117], ["C", "4c", 0.1173, 0.1755, 0.208], ["C", "4c", 0.1296, 0.961, 0.2781], ["C", "4c", 0.2214, 0.4806, 0.6771], ["O", "4c", 0.1105, 0.4691, 0.356], ["O", "4c", 0.1433, 0.1274, 0.8701], ["O", "4c", 0.1386, 0.1984, 0.1231], ["O", "4c", 0.1494, 0.5339, 0.7265], ["O", "4c", 0.1452, 0.2429, 0.2799], ["O", "4c", 0.1831, 0.4379, 0.5912]], "relaxed_in": "r²SCAN+rVV10", "starting_structure": "a measured one from the Crystallography Open Database"}}, "ground_state": {"method": "r²SCAN+rVV10", "program": "dft", "energy_above_hull_meV_per_atom": 274, "magnetic_order": "ferromagnetic", "kind_of_order_is_decided_in_this_method": false}, "notes_on_the_results": {"notes": ["The layer changes its shape when it's freed, with atoms moving by up to 2.3 Å.", "The layer's gap comes out indirect, with its valence top at S and its conduction bottom at Y, but by under 0.1 eV, too little for the method to settle.", "In HSE06, by the DFT code, at the same positions and without spin–orbit coupling, the layer's gap is 3.28 eV. The crystal's gap in HSE06 is 3.53 eV.", "The remaining notes are on the crystal's structure and ground state.", "The magnetic order is undecided, since the lowest states are too close to rank with confidence. The spins lie 7.4 Å or more apart and hardly couple, so they would be paramagnetic at all but the lowest temperatures."]}, "run_times": {"this_property": ["r²SCAN+rVV10 single point, 8 runs (80 atoms, spin-polarised): from 28 s to 85 s (both of those: 24 k-points) on 16 vCPUs, summing to 6.5 min.", "r²SCAN+rVV10 relaxation in a fixed cell, 11 runs (80 atoms, spin-polarised): from 93 s (4 k-points, cell with vacuum, 14 steps) to 5.0 min (4 k-points, cell with vacuum, 13 steps) on 16 vCPUs, summing to 35 min.", "r²SCAN+rVV10 single point with band energies, 2 runs (80 atoms, 4 k-points, spin-polarised, cell with vacuum): 6.5 min (bands at 32 k-points) and 6.5 min (bands at 41 k-points) on 16 vCPUs (Intel Xeon).", "HSE06 single point with band energies, 2 runs (80 atoms, bands at 2 k-points, spin-polarised): 1.9 min (2 k-points, cell with vacuum) and 2.0 min (12 k-points) on 32 vCPUs (Intel Xeon).", "Together these used 17 vCPU-hours."]}}